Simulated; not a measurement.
{"formula": "MnSn4Te5", "space_group": "I4", "property": "surface energy and band edges", "of": {"face": "(1 0 1)", "terminations": ["Te, with Sn at 0.40 Å beneath it as cut", "Sn, with Te at 0.46 Å, Sn at 1.05 Å, Te at 1.63 Å, Sn at 2.11 Å and Te at 2.63 Å beneath it as cut"]}, "method": {"name": "r²SCAN+rVV10 on a slab", "program": "dft"}, "notes": ["The cut breaks 13.9 Sn–Te (3.10 to 3.27 Å) and 1.7 Mn–Te (2.93 Å) bonds per nm², for the two new faces together.", "The slab's two sides differ, so its energy and stress are their means, and any pair of numbers is in the order of the terminations.", "The slab is bare and stoichiometric. A learned potential (PET-OMat) chose its cut.", "The values leave out spin–orbit coupling.", "The remaining notes are on the crystal's structure and ground state.", "r²SCAN+rVV10 can choose the wrong magnetic order, or give one to a crystal that really has none."], "caution": "Some of these results are doubtful; see the notes after them.", "structure": {"cell": {"a": 9.836, "c": 6.28}, "sites": [["Mn", "2a", 0, 0, 0], ["Sn", "8c", 0.0987, 0.299, 0.5208], ["Te", "2a", 0, 0, 0.5327], ["Te", "8c", 0.0948, 0.2834, 0.0279]], "relaxed_in": "r²SCAN+rVV10", "starting_structure": "a calculated one from the Alexandria database", "slab": {"atoms": 40, "thickness_A": 21.2, "surface_cell": {"a": 7.63, "b": 7.63, "gamma": 80.3}}}, "values": {"mean_surface_energy_J_per_m2": null, "ionisation_energy_eV": null, "electron_affinity_eV": null}, "ground_state": {"method": "r²SCAN+rVV10", "program": "dft", "energy_above_hull_meV_per_atom": 30, "magnetic_order": "antiferromagnetic"}, "notes_on_the_results": {"notes": ["As cut, the slab seems to have an electric field inside, from a polar cut or from charge that passes between its sides, and it wasn't relaxed. Another termination of this face needn't have one. Such a field tilts a slab's levels, and makes its energy depend on its thickness. So its figures are unreliable, and none is given as a value.", "The remaining notes are on the crystal's structure and ground state.", "The ground state's band edges weren't searched for again with spin–orbit coupling, so its gap with that may be too wide.", "Calculated moments can open a gap as narrow as this crystal's in one that is really a metal, as r²SCAN's do in TaSe₂, though a real gap may also be wider."], "on_the_method": {"known_error": "None applies, since it gives no value."}}, "run_times": {"this_property": ["The learned potential PET-OMat, first guess at the structure, which DFT may not use (20 atoms): 7 s on 4 vCPUs (AMD EPYC).", "The learned potential PET-OMat, screening and relaxations of candidate slabs, 5 runs: from 38 s (at most 96 atoms, 1 face) to 4.5 min (at most 96 atoms, 12 faces) on 16 vCPUs, summing to 10 min.", "r²SCAN+rVV10 single point, 32 runs (spin-polarised): from 36 s (20 atoms, 4×4×4 k-mesh) to 14 min (100 atoms, 9 k-points, cell with vacuum) on 16 vCPUs (Intel Xeon), summing to 2.4 h.", "r²SCAN+rVV10 single point, 2 runs (120 atoms, spin-polarised, cell with vacuum): 18 min (6 k-points) and 88 min (20 k-points) on 32 vCPUs (Intel Xeon).", "r²SCAN+rVV10 relaxation in a fixed cell, 12 runs (spin-polarised, cell with vacuum): from 87 s (40 atoms, 6 k-points, 5 steps) to 10 min (100 atoms, 4 k-points, 5 steps) on 16 vCPUs (Intel Xeon), summing to 51 min.", "r²SCAN+rVV10 single point with band energies, 8 runs (spin-polarised): from 14 s (20 atoms, 18 k-points, bands at 1 k-point) to 33 min (120 atoms, 6 k-points, bands at 14 k-points, cell with vacuum) on 16 vCPUs (Intel Xeon), summing to 2.0 h.", "HSE06 single point with band energies (20 atoms, 18 k-points, bands at 12 k-points, spin-polarised): 2.1 min on 32 vCPUs (Intel Xeon).", "PBEsol+U single point (20 atoms, 6 k-points, spin-polarised): 20 s on 4 vCPUs (AMD EPYC).", "HSE06 single point (20 atoms, 18 k-points, spin-polarised): 8.7 min on 32 vCPUs (AMD EPYC).", "HSE06 single point with band energies, 2 runs (20 atoms, 18 k-points, spin-polarised): 5.0 min (bands at 14 k-points) and 5.0 min (bands at 15 k-points) on 32 vCPUs (AMD EPYC).", "HSE06 single point, 5 runs (spin-polarised, cell with vacuum): from 14 min to 25 min (both of those: 60 atoms, 4 k-points) on 16 vCPUs (Intel Xeon), summing to 95 min.", "Together these used 180 vCPU-hours.", "These runs were for 9 cuts of its faces together."]}}